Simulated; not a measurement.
{"material": "amorphous Zn₀.₉Sc₀.₁O₁.₀₅ on 4H-SiC", "family": "amorphous insulators on GaN and silicon carbide", "design": {"channel": "4H-SiC", "host": "Zn", "guest": "Sc", "share": 0.1, "nitrogen": 0}, "what": "one cell of amorphous Zn₀.₉Sc₀.₁O₁.₀₅", "formula": "Sc6Zn58O67", "method": "Quenched from the melt with the learned potential PET-MAD, which also gave the vibrations, and relaxed with its cell in r²SCAN (our DFT code). The gap with vibrations is from one snapshot, so its difference from the gap at rest is noisy. A gap is at Γ. It passes over one filled level for every 20 anions, and up to as many empty ones that are spread over fewer than ten atoms. The optical permittivity is from r²SCAN in VASP.", "check_against_measurements": {"summary": "Barriers for holes were compared with 18 photoemission values from three groups, mostly of simple oxides on GaN. A change of insulator within one group's values was 0.63 eV off, against 1.03 eV for predicting no change, but among the metal oxides alone it was hardly better than predicting no change. Barriers for electrons failed the same check (1.6 eV off, no better than no change), and oxynitrides, the interface's own dipole and the other properties are unchecked.", "properties": {"barrier for holes": {"bar": "missed, with an error in a change of 0.63 eV, where 0.5 was allowed and predicting no change gives 1.03", "least_change_taken_as_resolved": "0.65 eV"}}, "failed": {"barrier for electrons": "an error in a change of 1.63 eV, against a bar of 0.50 and 1.60 for predicting no change"}}, "known_limit": "Against 12 measured cases on GaN and SiC, ten of this method's conduction edges were within about 0.8 eV, as often high as low. MgO's was about 3 eV too low, and that of an oxide of Al and Ti 1.5 eV too high. So a change in the barrier for electrons between insulators was no better than predicting none.", "caveats": ["By our own rule, a cell is partly crystallised if its cations' strongest Bragg peak is over half a perfect crystal's. Glassy ones have 0.15 to 0.4 of it, and some lie between.", "The hybrid's gaps of these glasses can miss those of real films by about 2 eV either way. Silica's is 9.9 eV against a measured 8.9 (Afanas'ev and Stesmans, 2000), and MgO's barriers on GaN are 2.3 eV for holes and 0.1 for electrons, against a measured 1.2 and 2.8 (Supardan and colleagues, 2019)."], "quench_ps": 15.3, "partly_crystallised": false, "density_g_cm3": 5.151, "optical_permittivity_zz": 4.251, "gap_ev": {"r2scan": 1.524, "hse06": 2.725, "dielectric_dependent_pbe0": 3.309, "dielectric_dependent_pbe0_with_vibrations": 3.115}, "cations": {"Sc": {"anions_around": 5.667, "median_bond_angstrom": 2.114}, "Zn": {"anions_around": 3.914, "median_bond_angstrom": 1.979}}, "largest_force_left_ev_angstrom": 0.03, "structure_from_learned_potential": {"lattice_angstrom": [[11.838, 0.0, 0.0], [0.0, 11.838, 0.0], [0.0, 0.0, 11.838]], "sites_fractional": [["Zn", 0.094, 0.5215, 0.1548], ["Zn", 0.8885, 0.1824, 0.7902], ["Zn", 0.7634, 0.9313, 0.9439], ["O", 0.9537, 0.1224, 0.1226], ["O", 0.7345, 0.5981, 0.5082], ["Sc", 0.598, 0.6191, 0.0623], ["Zn", 0.4766, 0.2003, 0.2338], ["Sc", 0.2819, 0.733, 0.7301], ["Zn", 0.834, 0.5635, 0.2891], ["O", 0.2287, 0.8948, 0.669], ["O", 0.7658, 0.3028, 0.7674], ["Zn", 0.9061, 0.977, 0.1735], ["O", 0.9547, 0.4441, 0.6412], ["O", 0.8583, 0.1063, 0.6508], ["O", 0.0754, 0.2813, 0.3351], ["O", 0.9148, 0.6988, 0.6578], ["O", 0.9297, 0.4806, 0.3871], ["O", 0.7071, 0.5118, 0.1917], ["Zn", 0.0883, 0.4493, 0.3883], ["Zn", 0.33, 0.517, 0.5848], ["Sc", 0.5444, 0.5754, 0.7902], ["O", 0.8186, 0.7274, 0.3092], ["Zn", 0.4943, 0.7367, 0.307], ["O", 0.4999, 0.5059, 0.6286], ["O", 0.1318, 0.6647, 0.7495], ["Zn", 0.7315, 0.2111, 0.6271], ["Zn", 0.325, 0.7017, 0.1604], ["O", 0.3383, 0.6965, 0.5753], ["O", 0.5742, 0.6966, 0.9171], ["Zn", 0.1973, 0.2921, 0.2232], ["O", 0.007, 0.0313, 0.4378], ["Zn", 0.3731, 0.9801, 0.7258], ["O", 0.7942, 0.2644, 0.2529], ["Zn", 0.2273, 0.7118, 0.4435], ["Zn", 0.7791, 0.9563, 0.6754], ["Zn", 0.3296, 0.059, 0.3333], ["Zn", 0.0305, 0.5825, 0.6583], ["Zn", 0.4121, 0.2001, 0.85], ["O", 0.4852, 0.4822, 0.3949], ["O", 0.5811, 0.7348, 0.6943], ["Zn", 0.0687, 0.595, 0.8897], ["Zn", 0.7259, 0.8192, 0.205], ["O", 0.7661, 0.327, 0.0156], ["O", 0.9949, 0.2227, 0.9021], ["Zn", 0.3071, 0.606, 0.9686], ["Zn", 0.7493, 0.2664, 0.3976], ["O", 0.571, 0.7485, 0.4441], ["O", 0.4968, 0.0761, 0.3494], ["O", 0.4413, 0.9508, 0.5743], ["Zn", 0.5805, 0.4625, 0.2719], ["Zn", 0.1315, 0.9529, 0.785], ["Zn", 0.1021, 0.9276, 0.3487], ["O", 0.2662, 0.1214, 0.4769], ["Sc", 0.0713, 0.3672, 0.9618], ["Zn", 0.4826, 0.7935, 0.576], ["Zn", 0.3138, 0.9192, 0.9651], ["O", 0.1663, 0.5313, 0.0076], ["Zn", 0.0761, 0.1137, 0.0056], ["O", 0.4232, 0.5772, 0.0892], ["O", 0.7236, 0.5606, 0.7692], ["Zn", 0.8389, 0.4677, 0.5222], ["O", 0.5622, 0.2044, 0.9045], ["O", 0.3512, 0.3289, 0.9391], ["Zn", 0.9509, 0.7947, 0.7921], ["O", 0.6064, 0.1268, 0.1487], ["O", 0.1301, 0.4203, 0.8135], ["Zn", 0.3038, 0.192, 0.0454], ["O", 0.583, 0.7485, 0.1769], ["Zn", 0.7485, 0.6774, 0.654], ["Sc", 0.8426, 0.474, 0.0574], ["O", 0.0911, 0.2031, 0.6093], ["Zn", 0.6468, 0.0932, 0.8225], ["Zn", 0.9544, 0.2654, 0.2233], ["O", 0.1562, 0.2489, 0.064], ["O", 0.8145, 0.8777, 0.5312], ["O", 0.2069, 0.4547, 0.2517], ["Zn", 0.9021, 0.7233, 0.0575], ["O", 0.341, 0.682, 0.3145], ["O", 0.7136, 0.3478, 0.5272], ["O", 0.7883, 0.8381, 0.8054], ["O", 0.9353, 0.4862, 0.9122], ["Zn", 0.6571, 0.3387, 0.887], ["Zn", 0.855, 0.1894, 0.0092], ["O", 0.5231, 0.3456, 0.1708], ["O", 0.3779, 0.8497, 0.8277], ["O", 0.7969, 0.085, 0.8986], ["O", 0.0702, 0.7721, 0.4299], ["O", 0.2809, 0.3749, 0.6489], ["Zn", 0.8411, 0.0104, 0.4317], ["Zn", 0.973, 0.8179, 0.5558], ["O", 0.9999, 0.9229, 0.6937], ["O", 0.772, 0.6301, 0.0178], ["Zn", 0.3287, 0.5136, 0.3422], ["Zn", 0.5438, 0.8315, 0.8302], ["Zn", 0.1055, 0.8402, 0.0467], ["Zn", 0.2935, 0.4226, 0.8099], ["O", 0.6003, 0.956, 0.9148], ["O", 0.8234, 0.8659, 0.077], ["Zn", 0.5459, 0.3709, 0.5511], ["Zn", 0.5709, 0.5875, 0.5012], ["Zn", 0.3177, 0.2198, 0.6025], ["O", 0.2085, 0.5381, 0.4665], ["O", 0.3251, 0.1293, 0.7423], ["Zn", 0.676, 0.278, 0.1411], ["O", 0.2614, 0.913, 0.3692], ["Zn", 0.9833, 0.7416, 0.2911], ["O", 0.7806, 0.9601, 0.2824], ["Zn", 0.7408, 0.6926, 0.8724], ["Zn", 0.1002, 0.3447, 0.6756], ["O", 0.1431, 0.9754, 0.9442], ["Zn", 0.0094, 0.0654, 0.6098], ["Zn", 0.1126, 0.1752, 0.4487], ["O", 0.0124, 0.7502, 0.9383], ["O", 0.9817, 0.3945, 0.118], ["Zn", 0.7388, 0.7598, 0.4459], ["O", 0.3606, 0.586, 0.8148], ["O", 0.6421, 0.0621, 0.6664], ["Zn", 0.2741, 0.9601, 0.5262], ["O", 0.5718, 0.4714, 0.932], ["Zn", 0.8476, 0.4479, 0.7747], ["Zn", 0.6521, 0.0556, 0.2885], ["Zn", 0.5396, 0.066, 0.0182], ["O", 0.7072, 0.1129, 0.4463], ["O", 0.2625, 0.7754, 0.0366], ["Sc", 0.5444, 0.0806, 0.5208], ["O", 0.0416, 0.8767, 0.1981], ["O", 0.4837, 0.228, 0.5594], ["O", 0.9676, 0.6231, 0.173], ["O", 0.3793, 0.0627, 0.9919], ["O", 0.3174, 0.1796, 0.2178], ["Zn", 0.4525, 0.4138, 0.0342]]}, "structure_after_r2scan": {"lattice_angstrom": [[11.739, -0.029, -0.09], [-0.029, 11.666, 0.076], [-0.09, 0.076, 12.086]], "sites_fractional": [["Zn", 0.0964, 0.5212, 0.1527], ["Zn", 0.891, 0.1816, 0.7902], ["Zn", 0.7653, 0.9281, 0.9424], ["O", 0.9521, 0.1223, 0.1204], ["O", 0.7365, 0.6043, 0.5156], ["Sc", 0.5978, 0.6198, 0.0607], ["Zn", 0.4744, 0.1934, 0.2317], ["Sc", 0.2814, 0.7345, 0.7292], ["Zn", 0.8325, 0.5577, 0.2847], ["O", 0.226, 0.8968, 0.6706], ["O", 0.7644, 0.3023, 0.7676], ["Zn", 0.9054, 0.9768, 0.1765], ["O", 0.954, 0.4445, 0.6436], ["O", 0.8644, 0.1144, 0.6494], ["O", 0.074, 0.2816, 0.3302], ["O", 0.9157, 0.7021, 0.6637], ["O", 0.9275, 0.4785, 0.388], ["O", 0.7046, 0.5085, 0.187], ["Zn", 0.0886, 0.45, 0.3839], ["Zn", 0.3288, 0.5205, 0.5834], ["Sc", 0.5444, 0.574, 0.7893], ["O", 0.8153, 0.723, 0.3089], ["Zn", 0.4963, 0.7408, 0.3068], ["O", 0.5007, 0.5078, 0.6267], ["O", 0.1295, 0.6706, 0.7602], ["Zn", 0.7342, 0.2163, 0.6257], ["Zn", 0.3291, 0.6931, 0.1575], ["O", 0.335, 0.6984, 0.5761], ["O", 0.5764, 0.6951, 0.9147], ["Zn", 0.1979, 0.2897, 0.2222], ["O", 0.0086, 0.0321, 0.44], ["Zn", 0.376, 0.9804, 0.7242], ["O", 0.7923, 0.2652, 0.2545], ["Zn", 0.2309, 0.7179, 0.4378], ["Zn", 0.7855, 0.9592, 0.6745], ["Zn", 0.3306, 0.0507, 0.3374], ["Zn", 0.0295, 0.5832, 0.6712], ["Zn", 0.4044, 0.1952, 0.8528], ["O", 0.4907, 0.4804, 0.3945], ["O", 0.5793, 0.7375, 0.6951], ["Zn", 0.0644, 0.6013, 0.8967], ["Zn", 0.7238, 0.8201, 0.206], ["O", 0.7623, 0.3235, 0.0157], ["O", 0.9944, 0.2222, 0.9039], ["Zn", 0.3073, 0.6065, 0.9637], ["Zn", 0.7515, 0.2731, 0.3975], ["O", 0.5707, 0.7522, 0.4438], ["O", 0.4976, 0.0724, 0.3507], ["O", 0.4407, 0.9526, 0.577], ["Zn", 0.5778, 0.4593, 0.269], ["Zn", 0.1361, 0.9625, 0.7854], ["Zn", 0.0991, 0.9259, 0.3515], ["O", 0.2671, 0.1194, 0.4735], ["Sc", 0.0741, 0.3675, 0.9609], ["Zn", 0.4827, 0.7933, 0.5738], ["Zn", 0.3164, 0.9165, 0.9643], ["O", 0.1659, 0.5313, 0.0073], ["Zn", 0.0746, 0.112, 0.007], ["O", 0.4239, 0.5746, 0.0829], ["O", 0.7242, 0.5621, 0.7706], ["Zn", 0.8414, 0.4741, 0.5234], ["O", 0.5602, 0.2006, 0.8978], ["O", 0.347, 0.3262, 0.9376], ["Zn", 0.9547, 0.7989, 0.7953], ["O", 0.6056, 0.1223, 0.1489], ["O", 0.1284, 0.4195, 0.8129], ["Zn", 0.3019, 0.1856, 0.0497], ["O", 0.5799, 0.748, 0.1754], ["Zn", 0.7468, 0.6847, 0.6581], ["Sc", 0.8422, 0.4713, 0.0543], ["O", 0.103, 0.2069, 0.6025], ["Zn", 0.6461, 0.0913, 0.8167], ["Zn", 0.9522, 0.2639, 0.2194], ["O", 0.1566, 0.2483, 0.066], ["O", 0.8156, 0.8795, 0.533], ["O", 0.2103, 0.4541, 0.2502], ["Zn", 0.9014, 0.7257, 0.0644], ["O", 0.3432, 0.6814, 0.3101], ["O", 0.7132, 0.3509, 0.5253], ["O", 0.7893, 0.8387, 0.8051], ["O", 0.9345, 0.4858, 0.9124], ["Zn", 0.656, 0.3366, 0.8843], ["Zn", 0.8527, 0.1868, 0.0053], ["O", 0.5187, 0.3424, 0.1697], ["O", 0.3763, 0.8495, 0.8282], ["O", 0.7985, 0.083, 0.894], ["O", 0.0655, 0.7706, 0.4327], ["O", 0.2799, 0.3785, 0.6507], ["Zn", 0.8415, 0.0132, 0.4328], ["Zn", 0.975, 0.8182, 0.5593], ["O", 0.0002, 0.9283, 0.6961], ["O", 0.7732, 0.6299, 0.0182], ["Zn", 0.3311, 0.5118, 0.345], ["Zn", 0.5438, 0.8313, 0.8282], ["Zn", 0.1067, 0.8418, 0.0499], ["Zn", 0.293, 0.4219, 0.8085], ["O", 0.6008, 0.9555, 0.9128], ["O", 0.8195, 0.8685, 0.0797], ["Zn", 0.5431, 0.371, 0.5499], ["Zn", 0.5729, 0.5884, 0.501], ["Zn", 0.3098, 0.2191, 0.6031], ["O", 0.2114, 0.5382, 0.4607], ["O", 0.3162, 0.1271, 0.7433], ["Zn", 0.6742, 0.2778, 0.1414], ["O", 0.2595, 0.9029, 0.3794], ["Zn", 0.982, 0.7381, 0.2949], ["O", 0.7829, 0.9594, 0.2855], ["Zn", 0.7441, 0.6905, 0.8736], ["Zn", 0.1003, 0.3459, 0.6759], ["O", 0.1437, 0.9765, 0.9435], ["Zn", 0.0147, 0.0704, 0.6088], ["Zn", 0.1141, 0.1766, 0.4432], ["O", 0.0079, 0.7546, 0.9443], ["O", 0.9829, 0.3936, 0.1146], ["Zn", 0.7427, 0.7611, 0.4444], ["O", 0.3607, 0.5869, 0.8138], ["O", 0.6468, 0.0643, 0.6631], ["Zn", 0.2702, 0.9602, 0.5305], ["O", 0.5705, 0.4691, 0.9296], ["Zn", 0.8479, 0.4479, 0.775], ["Zn", 0.6541, 0.0573, 0.2907], ["Zn", 0.5454, 0.0663, 0.0149], ["O", 0.7082, 0.116, 0.4446], ["O", 0.2634, 0.7739, 0.038], ["Sc", 0.5453, 0.082, 0.5202], ["O", 0.0434, 0.8758, 0.2002], ["O", 0.478, 0.2269, 0.5603], ["O", 0.9688, 0.622, 0.1771], ["O", 0.3816, 0.0624, 0.9913], ["O", 0.3132, 0.1694, 0.2189], ["Zn", 0.4517, 0.4097, 0.0305]]}, "run_times": ["r²SCAN and HSE06 on the channel's crystal in our DFT code (8 atoms): 8 s on 16 vCPUs (Intel Xeon).", "melt, quench and vibrations of the glass with PET-MAD, 6 runs (131 atoms): 2,087 to 3,070 s each on 4 vCPUs (AMD EPYC).", "r²SCAN relaxation of the glass in our DFT code, 6 runs (131 atoms): 145 to 1,230 s each on 16 vCPUs (AMD EPYC, Intel Xeon).", "levels of the glass in our DFT code, once with HSE06 and twice with dielectric-dependent PBE0, 6 runs (131 atoms): 496 to 3,375 s each on 16 vCPUs (AMD EPYC, Intel Xeon).", "melt and quench of the insulator on the channel with PET-MAD, 10 runs (307 atoms): 758 to 4,069 s each on 16 vCPUs (AMD EPYC, Intel Xeon).", "r²SCAN relaxation of the stack in our DFT code, 10 runs (403 atoms): 287 to 671 s each on 16 vCPUs (AMD EPYC, Intel Xeon)."]}